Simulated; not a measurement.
{"formula": "Ba7Rh(BO3)6", "space_group": "R-3", "property": "lattice thermal conductivity", "of": {"temperature_K": 300}, "method": {"name": "the phonons' Boltzmann equation by relaxation times, with three-phonon and isotope scattering but none by spins, and wave-like tunnelling between branches, on forces from r²SCAN", "program": "The DFT code and phono3py 4.13, with our own scripts for the force constants", "known_error": "In our tests near 300 K, some in PBEsol, crystals that were too anharmonic for this method or had imaginary modes came out at 0.3 to 4 times the measured value."}, "notes": ["The crystal is taken as perfectly ordered, and any mixing of its elements on one kind of site, as in a solid solution, would usually lower the conductivity, and greatly if their masses differ widely.", "An element's sites are numbered in the order in which the structure lists them.", "Wavevectors q are in the reciprocal axes of the conventional cell.", "The remaining notes are on the crystal's structure and ground state.", "r²SCAN can choose the wrong magnetic order, or give one to a crystal that really has none."], "caution": "Some of these results are doubtful; see the notes after them.", "structure": {"cell": {"a": 13.04, "c": 9.56}, "sites": [["Ba", "3a", 0, 0, 0], ["Ba", "18f", 0.0374, 0.4688, 0.2999], ["Rh", "3b", 0, 0, 0.5], ["B", "18f", 0.0575, 0.1885, 0.2538], ["O", "18f", 0.0086, 0.2535, 0.2058], ["O", "18f", 0.0313, 0.1474, 0.3937], ["O", "18f", 0.035, 0.8653, 0.1772]], "relaxed_in": "r²SCAN", "starting_structure": "a guess, made by putting other elements into another crystal's structure, and relaxing or resizing it with learned potentials"}, "values": {"conductivity_W_per_m_K": null}, "ground_state": {"method": "r²SCAN", "program": "dft", "energy_above_hull_meV_per_atom": 0, "magnetic_order": "ferromagnetic", "kind_of_order_is_decided_in_this_method": false}, "notes_on_the_results": {"notes": ["Those differ slightly, which adds to the error of any difference between the runs, and can by itself fail a check.", "The conductivity isn't settled, since the fitted force constants give imaginary phonons, among them one of 13i cm⁻¹ at q = (5/12, −1/4, 1/6) (in the Brillouin zone of R-3), moving the atoms mostly perpendicular to c, with 69% of its kinetic energy on Ba (60% on Ba2) and 22% on O, which may be the fit's error or a real instability.", "With the imaginary modes simply left out, phono3py gives 0.80 W/(m K) at 300 K, as a mean over directions, with principal values from 0.76 to 0.88. That is by relaxation times and tunnelling, and without four-phonon scattering. It may be far off, and counts as no value. In our test in DFT, five real crystals with modes of up to 110i cm⁻¹ came out at 0.3 to 1.9 times their measured conductivities.", "The forces are those of the ferromagnetic state that was calculated, at 0 K. Its spins then have less symmetry than the crystal, so the fit averages the force constants over their domains, and misses the harmonic forces by 0.9%. Heat that the spins carry is left out, and so is their scattering of phonons. That scattering would lower the lattice's part, above all where the spins are disordered. In our test at 300 K, MnF₂, MnO and MnTe, and NiO and Fe₂O₃ with a U, came out at 0.7 to 1.4 times their measured conductivities, but Cr₂O₃ at 3.4 times.", "A separate calculation of its harmonic spectrum, by frozen waves, found no imaginary mode at its own wavevectors.", "The remaining notes are on the crystal's structure and ground state.", "The magnetic order is undecided, since the lowest states are too close to rank with confidence. The spins lie 8.1 Å or more apart and hardly couple, so they would be paramagnetic at all but the lowest temperatures.", "A distortion to a lower symmetry strains the crystal by up to 0.7% and shifts atoms by up to 0.05 Å, which is averaged out in the structure that is given.", "Without a U, the gap in r²SCAN of a compound with moments on an open d shell can be several times too narrow.", "The ground state leaves out spin–orbit coupling, which is strong on Rh, and can change or remove the moments, and with them the order and any gap."]}, "run_times": {"this_property": ["Drawing of randomly displaced supercells: 3 s on 4 vCPUs (AMD EPYC).", "r²SCAN single point, 49 runs (spin-polarised): from 79 s (96 atoms, 12 k-points) to 8.0 min (160 atoms, 12 k-points) on 16 vCPUs (AMD EPYC), summing to 3.2 h.", "r²SCAN single point, 2 runs (160 atoms, 36 k-points, spin-polarised): 7.2 to 8.0 min each on 32 vCPUs (AMD EPYC).", "r²SCAN single point (160 atoms, 9 k-points, spin-polarised): 24 min on 16 vCPUs (AMD EPYC).", "PBEsol+U single point, 3 runs (32 atoms, spin-polarised): from 10 s (3×3×3 k-mesh) to 74 s (128 k-points) on 16 vCPUs (AMD EPYC), summing to 1.7 min.", "PBEsol+U search for the lowest filling of the orbitals (32 atoms, 8 k-points, spin-polarised, light settings): 2.4 min on 4 vCPUs (AMD EPYC).", "PBEsol+U relaxation, 2 runs (32 atoms, spin-polarised): 44 s (96 k-points, 2 steps) and 56 s (48 k-points, 10 steps) on 16 vCPUs (AMD EPYC).", "PBEsol+U single point with band energies, 2 runs (32 atoms, 96 k-points, spin-polarised): 58 s (bands at 91 k-points) and 88 s (bands at 199 k-points) on 16 vCPUs (AMD EPYC).", "PBEsol+U DFPT permittivity and Born charges with their ground state (32 atoms, 96 k-points, further k-points of its own for the field's response, spin-polarised): 8.9 min on 16 vCPUs (AMD EPYC).", "phono3py, harmonic phonons, after a fit of force constants to given forces (32 atoms, 135 q-points): 3.2 min on 16 vCPUs (AMD EPYC).", "phono3py, phonon Boltzmann transport by relaxation times with three-phonon scattering, after a fit of force constants to given forces (32 atoms, 135 q-points): 5.0 min on 16 vCPUs (AMD EPYC).", "Together these used 72 vCPU-hours."]}}